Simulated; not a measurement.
{"property": "adsorption energy", "adsorbate": "MgCp2", "adsorbate_name": "bis(cyclopentadienyl)magnesium", "adsorbate_formula": "C10H10Mg", "surface": "amorphous SiO₂ with 4.1 OH per nm²", "series": ["Adsorption of the compounds MCp2 on amorphous SiO₂ with 4.1 OH per nm², changing the central atom M", "Adsorption of MgCp2 on hydroxylated amorphous oxides, changing the oxide", "Adsorption of MgCp2 on hydroxylated SiO₂, changing its form and face", "Adsorption of MgCp2 on the metals, nitrides and oxides that meet in selective deposition, changing the surface", "Adsorption of MgCp2 on amorphous SiO₂, changing how the surface is ended"], "definition": "The energy of the slab with one adsorbate, less those of the relaxed clean slab and the free adsorbate, so that a negative one means binding. It has no zero-point, thermal or spin–orbit term.", "method": "Plane-wave PAW DFT, with a dipole correction and Gaussian smearing of 0.01 eV, extrapolated to none. r²SCAN+rVV10 relaxed the slabs at a cutoff of 570 eV with the Γ point. rev-vdW-DF2, RPBE-D3, HSE06-D3 and ωB97M-V are self-consistent single points on those structures, at 510 eV (570 for ωB97M-V). D3 is the dftd3 library's, with zero damping for RPBE and Becke–Johnson damping for HSE06. The free adsorbate is in a box, at Γ, relaxed from a conformer that the learned potential OrbMol chose. The DFT code's cutoffs are the middle of a smooth edge, and its single points have its search for lower electronic states. The slab's runs have no spin, and that with the adsorbate was tested for a magnetic state.", "slab": "The slab was cut from a glass that the learned potential PET-MAD-S 1.6 quenched from the melt, and that r²SCAN+rVV10 relaxed to zero stress. Its lower part is held, and the cut bonds there are capped with H or OH. That potential chose which silanols to condense, and annealed the top, and r²SCAN+rVV10 then chose among several forms. Its cell has 60 O, 29 Si and 12 H, and one adsorbate on one side, which is 0.69 per nm².", "search": "The learned potential PET-MAD with D3 and another learned potential proposed poses from 240 starts and 48 further moves. DFT took a few steps in 14 trials, and went on to relax 5. The search was for the whole molecule, and didn't look for its reactions, whose products may lie much lower. A further search with PET-MAD, from 80 more starts, let the molecule's ligands slip on its metal, and DFT's trials include its best whole poses. Starts were put in contact, so a barrier may lie between the gas and a structure here.", "known_errors": "Against 14 measured energies of small molecules on hydroxylated silica, r²SCAN+rVV10 failed our check. It missed them by 0.51 eV on average (95% of their mean), mostly binding too strongly, and changes between like cases by 0.30 eV (326%). The other methods' errors in the energies were 83% in rev-vdW-DF2, 78% in RPBE-D3, 101% in HSE06-D3 and 93% in ωB97M-V. All but one of those cases set a powder against the best site of a small patch of glass, which has deep hollows and strained Si. They leave out additions across a Si–O bond, by a rule made after the first results. On quartz, the one crystal, r²SCAN+rVV10's error was 5%. None of those adsorbates had Mg. In 76 adsorptions of molecules on silicon and, less often, its oxide and nitride, mostly weak ones, the mean differences from our values corrected to CCSD(T) were 8% (0.05 eV) for r²SCAN+rVV10, 10% for rev-vdW-DF2, 12% for ωB97M-V, 15% for RPBE-D3 and 17% for HSE06-D3. In 70 random cases, two searches that were at least as thorough as this one differed by over 0.05 eV in five (by up to 1.2 eV, or about 50%), and in a sixth only one of them found a minimum with the molecule whole. So a lower structure is missed in a few per cent or more. In 25 cases, 1.3 to 2 times the area moved the energy by 0.02 eV on average (1%), and 0.19 at most. In 27 cases on nine crystalline faces, a slab half as thick again moved it by 0.01 eV on average (1%) and 0.08 at most, but on rutile TiO₂(110) the thickness moved it by up to 0.3 eV (12%). ", "notes": ["A ligand has slipped or loosened, so that 6 of the molecule's 10 Mg–C bonds are still near a normal length.", "This is one patch of 1.5 nm² of one glass, whose sites differ from each other and from other patches'. It has strained small rings, and hollows about 5 Å deep.", "The energies here count from a higher, metastable form."], "doubts": ["Some of these results are doubtful; see the notes after them."], "adsorption_energy_eV": {"r²SCAN+rVV10": -1.13, "rev-vdW-DF2": -1.05, "RPBE-D3": -1.13, "HSE06-D3": -1.19, "ωB97M-V": -1.12}, "agreement": "The 5 functionals agree on the sign. They span 0.14 eV, or 12% of r²SCAN+rVV10's value.", "in_r²SCAN+rVV10": {"geometry": {"about": "A bond here is a distance within 0.4 Å of the sum of two covalent radii, or 0.3 Å with H.", "binding": "Its Mg is bonded to 2 O of the surface. Within the adsorbate 3 Mg–C bonds opened.", "bonds_to_the_surface": {"adsorbate Mg (which had bonds to 10 C) to surface O (which had bonds to 1 H and 1 Si)": {"ang": [2.08, 2.08], "bond_index_ICOBI": [0.12, 0.12]}}, "height_of_its_lowest_C_over_the_outermost_O_ang": -1.74, "its_most_changed_bonds_free_and_adsorbed_ang": {"Mg–C": [[2.322, 3.558], [2.322, 3.302], [2.322, 3.078], [2.322, 2.576]], "C–C": [[1.418, 1.403], [1.418, 1.425], [1.418, 1.411], [1.418, 1.421]]}, "largest_move_in_the_slab_but_for_H_ang": {"O": 1.68}, "shortest_distance_to_its_periodic_images_ang": 6.14}, "parts_of_the_energy_eV": {"straining_the_slab": 0.68, "straining_the_adsorbate": 1.43, "between_its_periodic_images_without_the_slab": 0.01, "joining_the_two_in_those_shapes": -3.25}, "rVV10's_term_within_the_whole_eV": -0.54, "bader_charges_e": {"net_on_the_adsorbate's_atoms": 0.2, "at_its_closest_bonds_before_and_after": {"adsorbate Mg (which had bonds to 10 C)": [1.71, 1.74], "surface O (which had bonds to 1 H and 1 Si)": [-1.49, -1.54]}}, "dipole_of_the_free_adsorbate_debye": 0.0, "shift_of_the_vacuum_level_on_adsorption_eV": 0.22, "other_relaxed_structures": [{"binding": "Its Mg is bonded to 2 O of the surface. Within the adsorbate 3 Mg–C bonds opened.", "closest_bonds": ["adsorbate Mg (which had bonds to 10 C) to surface O (which had bonds to 1 H and 1 Si), 2.04 Å", "adsorbate Mg (which had bonds to 10 C) to surface O (which had bonds to 1 H and 1 Si), 2.10 Å"], "energy_from_the_same_zero_eV": -0.91}, {"binding": "No atom of it is within bonding distance of the surface, and it has no ordinary hydrogen bond.", "energy_from_the_same_zero_eV": -0.84}], "structure": {"about": "In Å, from the slab's nearest atom, with z along the outward normal.", "cell_ang": [[12.048, 0.0, 0.0], [-0.184, 12.041, 0.0], [0.0, 0.0, 32.0]], "adsorbate": ["Mg -1.55 1.76 -0.75", "C -3.29 0.83 -2.09", "C -2.81 2.02 -2.70", "C -3.14 3.11 -1.87", "C -3.83 2.61 -0.74", "C -3.93 1.20 -0.88", "H -3.22 -0.17 -2.49", "H -2.30 2.07 -3.66", "H -2.91 4.15 -2.06", "H -4.19 3.20 0.09", "H -4.38 0.52 -0.17", "C 0.35 2.37 1.60", "C -1.08 2.28 1.54", "C -1.43 0.92 1.69", "C -0.24 0.17 1.83", "C 0.85 1.07 1.79", "H 0.92 3.29 1.63", "H -1.76 3.12 1.55", "H -2.44 0.53 1.76", "H -0.18 -0.89 2.04", "H 1.89 0.81 1.88"], "nearest_atoms_of_the_slab": ["H 0.00 0.00 0.00", "H 0.44 2.87 -0.29", "O -0.20 0.19 -0.97", "O 0.06 2.99 -1.20", "H -6.22 2.07 -1.19", "O -1.18 -2.01 -2.08", "O -3.23 4.16 -5.39", "O -5.47 4.38 -3.38", "O -0.22 -0.01 -3.51", "O -3.34 6.38 -4.07", "O 0.69 3.19 -3.77", "O -0.95 5.07 -4.46", "O -5.39 -0.95 -4.75", "O -5.11 6.57 -2.09", "O -5.61 1.72 -4.38", "Si -0.01 -0.90 -2.15", "Si -2.39 5.52 -5.05", "O -7.18 2.07 -1.29", "Si -4.02 7.38 -3.00", "O -2.96 0.88 -6.96", "O -4.45 -3.33 -3.70", "Si 1.12 3.67 -2.26", "Si 0.34 4.21 -4.98", "Si -6.28 5.57 -2.60", "H 0.37 5.85 -2.14", "O -2.83 7.87 -2.03", "O -0.81 -0.26 -6.19", "O -7.25 4.74 -1.59"]}}, "orbital_levels_from_the_vacuum_eV": {"about": "A thin slab's edges differ from a thick crystal's, and may be those of either face. An empty level within 1.2 eV of the vacuum is left out.", "r²SCAN+rVV10": {"clean_slab_over_the_whole_zone": {"highest_filled": -8.15, "lowest_empty": -1.94}, "free_adsorbate": {"highest_filled": -5.53}, "with_the_adsorbate_on_the_mesh": {"highest_filled": -5.58, "lowest_empty": -2.11, "shares_of_those_on_the_adsorbate": [0.89, 0.05]}}, "HSE06": {"clean_slab_over_the_whole_zone": {"highest_filled": -9.09, "lowest_empty": -1.75}, "free_adsorbate": {"highest_filled": -5.96}, "with_the_adsorbate_on_the_mesh": {"highest_filled": -6.0, "lowest_empty": -1.9, "shares_of_those_on_the_adsorbate": [0.89, 0.05]}}}, "notes_on_the_results": {"doubts": ["It counts as whole, but has 3 Mg–C bonds stretched by over 18%, and so has gone part of the way to a reaction."]}, "runs_below": "They are those on the slab with its adsorbate, and any that ran out of memory. The references' had like inputs, and are left out with their warnings. The first steps were stopped after six on purpose, which the DFT code can call a failure.", "run_times": ["relaxations with a learned potential, and not DFT (122 atoms): 35 s on one shared H100.", "search for poses with the learned potential PET-MAD-S 1.6.0 and D3, 2 runs (122 atoms): 1,735 to 1,993 s each on 16 vCPUs (AMD EPYC).", "r²SCAN+rVV10 first steps from several poses in the DFT code, 4 runs (122 atoms): 217 to 565 s each on 8 vCPUs (AMD EPYC, Intel Xeon).", "r²SCAN+rVV10 relaxation, 6 runs (122 atoms): 175 to 546 s each on 8 vCPUs (AMD EPYC, Intel Xeon).", "r²SCAN+rVV10 single point, 3 runs (122 atoms): 93 to 173 s each on 8 vCPUs (AMD EPYC).", "rev-vdW-DF2 and RPBE single points (122 atoms): 34 s on 8 vCPUs (AMD EPYC).", "HSE06 single point (122 atoms): 234 s on 8 vCPUs (AMD EPYC).", "run in the DFT code that needed more memory: 341 s on 8 vCPUs (AMD EPYC).", "ωB97M-V single point (122 atoms): 930 s on 16 vCPUs (Intel Xeon)."]}